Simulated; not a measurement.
{"material": "amorphous Ge₃₁S₃₈Te₃₁", "family": "selector and phase-change alloys", "design": {"base": "Te", "second": "Ge", "second_percent": 31, "third": "S", "third_percent": 38, "fourth": null, "fourth_percent": 0}, "nominal_atomic_percent": {"Ge": 31.0, "S": 38.0, "Te": 31.0}, "method": "One cell of this glass, which learned potentials quenched from the melt and DFT then relaxed. One cell's values scatter about the glass's. The melts were cooled under a load, which was chosen to bring six trial glasses near their measured densities. So fast a quench leaves more disorder than a real glass has, and the composition may really crystallise or unmix. VASP then calculated the cells in r²SCAN+rVV10 at one k-point, without spin. A cell counts as relaxed if no force is over 0.15 eV/Å. A learned potential proposes how the ions follow a strain or a field, and directions in which it slides are pinned. That can leave one cell's modulus a fifth too high. The moduli are Voigt's averages, an upper bound. Neighbours are counted within 0.4 Å of the sum of their covalent radii but not across four-membered rings, and their means are over the atoms. The mean bond length averages each kind of bond's median. The formation energy is from the elements' crystals and molecules, whose runs had their own cutoff and k-meshes, with no correction. The electrons' responses are plain r²SCAN's. The spectrum is of independent electrons on a finer mesh, with the empty bands raised by HSE06's shift. Tauc's line is fitted where α is 100,000 to 400,000 per cm. The index is at 1550 nm, from that spectrum alone. The index leaves out the defects' absorption, below the Tauc gap or under 0.25 eV in r²SCAN. A nearly gapless cell's index can be a fifth from the others'.", "check_against_measurements": {"summary": "Against measurements on chalcogenide films and glasses, this method's mean error, and its root-mean-square error in a change, were: density 3% low and 4% (32 cases, and 1 with no value); Young's modulus 14% low and 20% (32 cases); index 7% high and 11% (18 cases); dielectric constant κ 4% high and 24% (8 cases, and 2 with no value); Tauc gap 22% low and 29% (27 cases). Over amorphous materials of all sorts, they were 1% high and 2% for 50 bond lengths, and 1% high and 13% for 53 coordination numbers. Between like materials the Tauc gap did no better than predicting no change. There were too few cases to judge dielectric constant κ. No formation energy or thermal conductivity was compared.", "properties": {"density": {"bar": "met", "least_change_taken_as_resolved": "10%"}, "Young's modulus": {"bar": "missed, with an error in a change of 20%, against a bar of 13% and 44% for predicting no change", "least_change_taken_as_resolved": "22%"}, "refractive index": {"bar": "missed, with an error in a change of 11%, against a bar of 3.5% and 22% for predicting no change", "least_change_taken_as_resolved": "13%"}, "mean bond length": {"bar": "missed, with an error in a change of 2.7% among films, against a bar of 2% and 22% for predicting no change", "least_change_taken_as_resolved": "4%"}, "mean coordination number": {"bar": "missed, with an error in a change of 13% (15% among films), against a bar of 10% and 69% for predicting no change", "least_change_taken_as_resolved": "17%"}}, "failed": {"Tauc gap, between like materials": "an error in a change of 29%, against a bar of 9% and 24% for predicting no change"}}, "atoms_in_the_cell": {"Ge": 31, "S": 38, "Te": 31}, "density_g_per_cm3": 4.206, "youngs_modulus_gpa": 23.319, "mean_coordination": 2.58, "mean_bond_length_angstrom": 2.421, "formation_energy_ev_per_atom": -0.129, "refractive_index": 3.04, "tauc_gap_ev": 0.992, "bulk_modulus_gpa": 16.651, "shear_modulus_gpa": 9.205, "hse06_gap_between_levels_at_gamma_ev": 0.35, "failures": ["It gave no response to a field. Its gap in r²SCAN is under 0.25 eV, which is too narrow for a finite field."], "structure_from_the_learned_potential": {"cubic_cell_side_angstrom": 14.237, "positions_angstrom": {"Ge": [[6.931, 13.035, 9.94], [9.567, 6.31, 1.422], [13.752, 2.169, 8.492], [12.229, 8.519, 6.078], [4.064, 1.578, 13.001], [3.346, 9.231, 1.689], [12.208, 5.869, 14.064], [8.431, 1.327, 1.774], [10.04, 10.629, 4.424], [8.347, 13.477, 3.846], [9.784, 6.181, 7.622], [7.028, 7.056, 1.409], [3.857, 11.063, 9.585], [7.668, 4.356, 5.373], [11.405, 3.142, 1.808], [7.253, 7.505, 12.17], [8.38, 2.531, 8.419], [6.44, 0.404, 11.723], [6.625, 10.609, 3.629], [13.244, 0.246, 2.063], [5.073, 2.476, 1.946], [12.26, 13.031, 0.191], [9.473, 12.948, 11.955], [1.807, 6.821, 8.584], [1.603, 13.495, 7.917], [1.042, 0.033, 13.707], [2.396, 9.15, 12.078], [8.208, 7.888, 4.711], [0.629, 11.631, 1.7], [1.159, 4.484, 5.672], [3.966, 1.917, 4.638]], "S": [[12.993, 11.002, 0.724], [2.139, 12.441, 9.846], [10.041, 4.524, 2.865], [3.619, 3.07, 0.351], [5.61, 12.005, 8.507], [5.999, 8.841, 4.756], [5.381, 2.353, 11.353], [10.274, 12.153, 13.879], [0.69, 1.409, 1.144], [9.009, 9.676, 6.103], [2.109, 1.075, 12.068], [4.534, 0.559, 2.917], [0.125, 8.069, 6.435], [7.801, 11.562, 11.407], [8.579, 0.745, 12.306], [4.854, 3.8, 3.742], [12.285, 1.785, 3.379], [1.304, 9.731, 2.549], [3.315, 8.19, 13.969], [4.361, 10.357, 11.587], [6.992, 2.727, 0.864], [13.382, 13.802, 12.649], [8.679, 10.231, 2.659], [11.09, 6.668, 5.699], [0.042, 12.999, 3.385], [1.624, 1.412, 8.568], [6.82, 12.394, 5.014], [8.47, 1.466, 4.011], [11.546, 9.626, 7.919], [13.063, 3.919, 0.496], [10.062, 5.399, 13.582], [5.194, 13.945, 13.455], [12.13, 9.855, 4.263], [2.087, 12.4, 0.166], [10.389, 12.825, 4.473], [7.631, 6.449, 6.563], [7.909, 13.411, 1.654], [10.24, 1.742, 0.517]], "Te": [[4.83, 11.366, 1.935], [1.303, 4.83, 11.715], [3.302, 5.566, 6.667], [13.457, 12.6, 7.362], [6.395, 7.641, 9.71], [7.224, 9.255, 14.026], [9.818, 7.479, 11.514], [5.115, 0.97, 6.787], [6.45, 5.503, 13.473], [3.564, 9.061, 7.84], [12.725, 2.379, 10.909], [12.324, 0.796, 6.806], [3.345, 6.608, 10.95], [14.058, 5.78, 3.834], [1.413, 2.057, 4.763], [13.728, 4.633, 7.681], [8.919, 8.727, 9.14], [12.375, 10.542, 11.375], [1.76, 10.278, 6.116], [3.103, 12.858, 5.903], [11.243, 4.657, 10.358], [11.222, 12.746, 10.037], [8.735, 14.135, 8.343], [8.622, 3.87, 10.609], [10.007, 3.456, 6.639], [11.851, 7.686, 1.583], [3.854, 7.158, 3.145], [1.75, 5.768, 1.929], [6.079, 3.497, 7.562], [13.579, 6.734, 12.0], [13.669, 9.591, 9.176]]}}, "structure_relaxed_by_dft": {"cubic_cell_side_angstrom": 14.312, "positions_angstrom": {"Ge": [[6.904, 13.181, 10.04], [9.707, 6.338, 1.444], [13.624, 2.102, 8.483], [12.263, 8.511, 6.01], [4.101, 1.591, 13.129], [3.431, 9.256, 1.782], [12.327, 5.865, 14.12], [8.513, 1.337, 1.769], [10.097, 10.679, 4.462], [8.411, 13.563, 3.862], [9.926, 6.227, 7.503], [7.192, 7.214, 1.451], [3.801, 11.15, 9.679], [7.678, 4.428, 5.382], [11.515, 3.12, 1.785], [7.364, 7.616, 12.311], [8.376, 2.582, 8.433], [6.485, 0.474, 11.828], [6.645, 10.698, 3.739], [13.343, 0.199, 2.01], [5.134, 2.455, 1.981], [12.364, 13.081, 0.127], [9.529, 13.087, 12.004], [1.815, 6.938, 8.635], [1.47, 13.509, 7.976], [1.09, 14.283, 13.716], [2.39, 9.329, 12.365], [8.192, 7.959, 4.768], [0.66, 11.643, 1.644], [1.113, 4.495, 5.704], [3.958, 1.906, 4.645]], "S": [[13.098, 11.038, 0.641], [1.959, 12.379, 9.885], [10.161, 4.494, 2.861], [3.627, 3.066, 0.421], [5.526, 12.174, 8.619], [6.009, 8.977, 4.939], [5.413, 2.418, 11.49], [10.326, 12.297, 13.941], [0.729, 1.346, 1.087], [9.094, 9.749, 6.176], [2.198, 1.035, 12.112], [4.551, 0.535, 2.929], [0.055, 8.093, 6.547], [7.822, 11.709, 11.503], [8.648, 0.831, 12.336], [4.933, 3.768, 3.79], [12.387, 1.727, 3.337], [1.32, 9.722, 2.481], [3.587, 8.325, 14.088], [4.345, 10.467, 11.69], [7.043, 2.737, 0.878], [13.511, 13.793, 12.639], [8.678, 10.294, 2.729], [11.101, 6.707, 5.489], [0.078, 13.019, 3.329], [1.416, 1.34, 8.677], [6.89, 12.515, 5.082], [8.599, 1.483, 4.008], [11.531, 9.571, 7.869], [13.181, 3.906, 0.483], [10.164, 5.433, 13.652], [5.285, 14.066, 13.592], [12.19, 9.914, 4.246], [2.145, 12.417, 0.126], [10.468, 12.875, 4.434], [7.668, 6.479, 6.63], [7.945, 13.495, 1.676], [10.318, 1.754, 0.48]], "Te": [[4.91, 11.39, 1.973], [1.504, 4.944, 12.066], [3.265, 5.513, 6.811], [13.422, 12.568, 7.381], [6.401, 7.803, 9.866], [7.777, 9.345, 14.14], [9.949, 7.518, 11.482], [5.059, 1.03, 6.841], [6.575, 5.619, 13.624], [3.572, 9.127, 7.922], [12.372, 2.164, 10.821], [12.285, 0.699, 6.748], [3.275, 6.802, 11.033], [14.132, 5.844, 3.855], [1.398, 2.1, 4.715], [13.709, 4.592, 7.728], [8.908, 8.793, 9.223], [12.391, 10.561, 11.32], [1.815, 10.352, 6.103], [3.059, 12.906, 5.995], [11.235, 4.65, 10.309], [11.264, 12.787, 10.029], [8.753, 14.272, 8.435], [8.561, 4.059, 10.559], [10.053, 3.486, 6.664], [12.044, 7.683, 1.58], [3.843, 7.205, 3.302], [1.845, 5.755, 2.025], [6.052, 3.545, 7.559], [13.658, 6.668, 11.998], [13.65, 9.408, 9.104]]}}, "run_times": ["melt and quench on a learned NEP in LAMMPS, and an anneal on PET-MAD-S 1.6, 6 runs (100 atoms): 685 to 1,074 s each on 4 vCPUs (AMD EPYC, Intel Xeon).", "r²SCAN+rVV10 relaxation in VASP, 6 runs (100 atoms): 509 to 1,787 s each on 16 vCPUs (AMD EPYC, Intel Xeon).", "r²SCAN response to a field in VASP, 3 runs (100 atoms): 2,637 to 2,797 s each on 16 vCPUs (AMD EPYC).", "r²SCAN+rVV10 force constants in VASP, 3 runs (100 atoms): 736 to 983 s each on 16 vCPUs (AMD EPYC).", "r²SCAN+rVV10 elastic constants in VASP, 6 runs (100 atoms): 1,005 to 2,361 s each on 16 vCPUs (AMD EPYC).", "HSE06 levels in VASP, 4 runs (100 atoms): 193 to 274 s each on 16 vCPUs (AMD EPYC, Intel Xeon).", "r²SCAN optical spectrum in VASP, 4 runs (100 atoms): 400 to 884 s each on 16 vCPUs (AMD EPYC, Intel Xeon).", "r²SCAN response to a field in VASP, with no result: 153 s on 16 vCPUs (AMD EPYC)."]}